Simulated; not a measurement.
{"formula": "Sc2MoGe2", "space_group": "P4/mbm", "property": "relaxed structure and formation energy", "method": {"name": "r²SCAN", "program": "dft", "known_error": "On alloys and other crystals with few anions or none in our tests, it missed measured formation enthalpies by 0.05 eV per atom and volumes by 1.5% on average. Its competing phases and elements may have used any of our builds. Put on one zero, their energies agreed within 0.13 meV per atom in nine of ten, but about one magnetic run in fifty ended in another state."}, "notes": ["A learned potential took the relaxation's first steps, and DFT finished it. No distortion of lower symmetry was looked for, except any that an order of spins or orbitals brings, so the crystal may be unstable against one.", "The hull is built from a list of measured and predicted phases of these elements, in the same method. Most of those were relaxed by a learned potential and then loosely by DFT, which in a few left the potential's cell as it was.", "In our tests the cohesive energies of 22 transition metals missed by 0.4 eV per atom on average, and a compound carries its elements' errors in proportion.", "The states at the Fermi level are averaged over about 0.1 eV.", "The formation energy is relative to hcp Sc (ferromagnetic in r²SCAN, unlike the real metal; the moments lower that metal by about 40 meV per Sc atom), bcc Mo and diamond Ge.", "Our list of phases has no other structure of this formula, so none was compared."], "caution": "Some of these results are doubtful; see the notes after them.", "values": {"formation_energy_eV_per_atom": -0.666, "energy_above_hull_meV_per_atom": 61, "cohesive_energy_eV_per_atom": 4.96, "band_gap_eV": 0.0, "states_at_fermi_level_per_eV_per_atom": 0.37, "unenhanced_sommerfeld_coefficient_mJ_per_K2_per_mol_of_atoms": 0.87, "density_g_per_cm3": 6.11, "volume_Å3_per_atom": 18.0, "magnetic_order": "antiferromagnetic", "kind_of_order_is_decided_in_this_method": true, "net_moment_μB_per_formula_unit": 0.0, "dimensions_of_bonding": 3, "is_polar": false, "nearest_neighbours_Å": {"Ge–Ge": 2.56, "Mo–Ge": 2.67, "Sc–Ge": 2.69}, "neighbours": {"Sc": "6 Ge (2 at 2.69 and 4 at 2.86 Å), 4 Mo at 3.18 Å and 5 Sc (1 at 3.36 and 4 at 3.57 Å)", "Mo": "4 Ge at 2.67 Å and 8 Sc at 3.18 Å [distorted cuboctahedron]", "Ge": "1 Ge at 2.56 Å, 2 Mo at 2.67 Å and 6 Sc (2 at 2.69 and 4 at 2.86 Å)"}, "shortest_distances_of_other_pairs_Å": {"Mo–Mo": 3.86}, "lowest_mixture_of_other_formulas": [{"formula": "Sc5Ge4", "space_group": "Pnma", "share_of_atoms": 0.6, "formation_energy_eV_per_atom": -0.927, "structure_is_from": "the Materials Project"}, {"formula": "Sc2Mo3Ge4", "space_group": "Pnma", "share_of_atoms": 0.3, "formation_energy_eV_per_atom": -0.572, "structure_is_from": "the Materials Project"}, {"formula": "Mo", "share_of_atoms": 0.1}], "energy_above_that_mixture_meV_per_atom": 61}, "structure": {"cell": {"a": 6.826, "c": 3.863}, "sites": [["Sc", "4g", 0.1739, 0.6739, 0], ["Mo", "2b", 0, 0, 0.5], ["Ge", "4h", 0.3674, 0.8674, 0.5]], "relaxed_in": "r²SCAN", "before_relaxation": {"source": "a calculated one from the Alexandria database", "space_group": "P4/mbm", "cell": {"a": 6.846, "c": 3.85}, "sites": [["Sc", "4g", 0.1748, 0.6748, 0], ["Mo", "2b", 0, 0, 0.5], ["Ge", "4h", 0.3674, 0.8674, 0.5]]}}, "notes_on_the_results": {"notes": ["Only some starts reach its moments, and DFT often gives such a metal moments that the real one lacks, so this one's may not be real."]}, "run_times": {"relaxation_and_ground_state": ["The learned potential PET-MAD, first guess at the structure, which DFT may not use (10 atoms): 11 s on 4 vCPUs (AMD EPYC).", "r²SCAN single point, 13 runs: from 8 s (10 atoms, 225 k-points, light settings) to 39 s (20 atoms, 96 k-points, spin-polarised, light settings) on 4 vCPUs (AMD EPYC), summing to 3.8 min.", "r²SCAN single point, 5 runs (20 atoms, spin-polarised): from 16 s (90 k-points, light settings) to 40 s (96 k-points, light settings) on 16 vCPUs (AMD EPYC), summing to 2.1 min.", "r²SCAN relaxation, 2 runs (10 atoms, 216 k-points, 5 steps): 18 to 20 s each on 4 vCPUs (AMD EPYC).", "r²SCAN relaxation (20 atoms, 108 k-points, spin-polarised, 5 steps): 31 s on 16 vCPUs (AMD EPYC).", "r²SCAN single point with band energies (20 atoms, 250 k-points, bands at 88 k-points, spin-polarised): 57 s on 16 vCPUs (AMD EPYC).", "Together these used 76 vCPU-minutes."]}}